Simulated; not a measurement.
{"formula": "Ca2Ag3Zn4In", "space_group": "P-4m2", "property": "Bader charges", "method": {"name": "r²SCAN, with Bader's analysis of the density", "program": "our DFT code", "known_error": "In our tests on over 100 crystals, our DFT code's and VASP's mean charges of an element differed by 0.01 e in the median, and by about 0.3 e at most, in perchlorates, where our DFT code's match a calculation with all the electrons."}, "notes": ["Sites are numbered by element in the order of the structure's list, and are given only where an element's atoms differ by 0.05 e or more.", "A Bader charge is not an oxidation state: in a salt it's usually smaller, and in an alloy it also counts how the atoms share the space.", "Our own script averages the atoms' charges, and gives any maximum of the density on a bond between two like atoms of a non-metal or metalloid to those atoms.", "Electrons between the atoms, as in an electride, count as an atom's unless the density has a maximum there."], "values": {"mean_charges_e": {"Ca": 1.43, "Ag": -0.75, "Zn": -0.13, "In": -0.07}, "charges_of_unlike_sites_e": {"Ag1": -0.55, "Ag2": -0.85, "Zn1": 0.05, "Zn2": 0.05, "Zn3": -0.31}, "mean_basin_volumes_Å3": {"Ca": 15.1, "Ag": 25.2, "Zn": 19.3, "In": 24.1}}, "structure": {"cell": {"a": 4.217, "c": 11.64}, "sites": [["Ca", "2g", 0, 0.5, 0.253], ["Ag", "1a", 0, 0, 0], ["Ag", "2g", 0, 0.5, 0.6343], ["Zn", "1c", 0.5, 0.5, 0.5], ["Zn", "1d", 0, 0, 0.5], ["Zn", "2g", 0, 0.5, 0.8521], ["In", "1b", 0.5, 0.5, 0]], "relaxed_in": "r²SCAN", "starting_structure": "a calculated one from the Alexandria database"}, "ground_state": {"method": "r²SCAN", "program": "our DFT code", "energy_above_hull_meV_per_atom": 74, "magnetic_order": "none"}, "run_times": {"this_property": ["Our DFT code, r²SCAN single point with Bader charges (10 atoms, 432 k-points): 33 s on 4 vCPUs (AMD EPYC)."]}}